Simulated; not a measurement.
{"formula": "NbVWMo", "space_group": "F-43m", "property": "orbital make-up of the electronic states", "method": {"name": "r²SCAN, with Löwdin's projections of the states", "program": "our DFT code", "known_error": "In our tests on 61 crystals, our DFT code and VASP agreed within 0.05 eV on a centre and 1 point on a share nine times in ten, but another choice of orbitals often changes a share by 10 to 60% of itself, and typically moves a centre by 0.1 eV, or by 0.3 for an early metal's d and 0.7 for a metal's p."}, "notes": ["Our DFT code projects the states on free atoms' orbitals, made orthogonal by Löwdin's method, and our own script averages over energy, so counts and shares are approximate.", "A shell's centre is the mean energy of the middle 80% of its filled states, over all its element's atoms, and its marks are the means around their 10% and 90% points. Its count includes its share of the bonds, so a formally empty shell has one too.", "Energies are from the Fermi level, and states are counted down to −17 eV. A shell may have gaps between its marks, so its centre is a mean and needn't be a level. Weight in a distant band can pull a mark far out, and the centre too.", "Densities of states are of both spins, and are converged to about 5%, except beside narrow peaks and in dips. Those at the Fermi level are averaged over about 0.1 eV, so beside a steep edge they take in its tail.", "The rest of the states lies in shells that aren't named, such as most elements' outer s, or in no orbital, as between the atoms. Most metals' empty p shells aren't projected on, so their neighbours' counts and shares take in part of that weight.", "These states are calculated without spin–orbit coupling, which would split W 5d."], "values": {"filled_shells": {"Nb 4d": {"electrons_per_atom": 4.4, "centre_eV": -2.07, "lower_mark_eV": -4.0, "upper_mark_eV": -0.4}, "V 3d": {"electrons_per_atom": 3.9, "centre_eV": -1.34, "lower_mark_eV": -3.5, "upper_mark_eV": -0.2}, "W 5d": {"electrons_per_atom": 4.9, "centre_eV": -2.3, "lower_mark_eV": -3.9, "upper_mark_eV": -0.6}, "Mo 4d": {"electrons_per_atom": 5.3, "centre_eV": -2.25, "lower_mark_eV": -4.0, "upper_mark_eV": -0.6}}, "states_at_the_fermi_level_per_eV_per_atom": 0.72, "mean_states_per_eV_per_atom_in_ranges_from_the_fermi_level": {"−1.5 to 0 eV": 1.33, "−0.3 to 0 eV": 1.08, "0 to 0.3 eV": 0.54, "0 to 1.5 eV": 0.53}, "shares_at_the_fermi_level_percent": {"V 3d": 35, "Nb 4d": 21, "Mo 4d": 15, "W 5d": 13, "the rest": 17}, "states_at_the_fermi_level_per_eV_per_atom_of_its_element": {"Nb 4d": 0.61, "V 3d": 1.0, "W 5d": 0.38, "Mo 4d": 0.42}}, "structure": {"cell": {"a": 6.3}, "sites": [["Nb", "4a", 0, 0, 0], ["V", "4c", 0.25, 0.25, 0.25], ["W", "4d", 0.75, 0.75, 0.75], ["Mo", "4b", 0.5, 0.5, 0.5]], "relaxed_in": "r²SCAN", "starting_structure": "a calculated one from the Open Quantum Materials Database"}, "ground_state": {"method": "r²SCAN", "program": "our DFT code", "energy_above_hull_meV_per_atom": 58, "magnetic_order": "none"}, "notes_on_the_results": {"notes": ["Within 1.5 eV of the Fermi level the density of states, per eV and atom and averaged over about 0.1 eV, is highest (1.67) at −0.75 eV. It stays above half of that from −1.48 to −0.03 eV. Within 1.5 eV of the Fermi level it is lowest (0.38) at +0.75 eV."]}, "run_times": {"this_property": ["Our DFT code, r²SCAN single point with density of states (4 atoms, 10×10×10 k-mesh, 18×18×18 k-mesh for the density of states): 28 s on 4 vCPUs (Intel Xeon)."]}}